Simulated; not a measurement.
{"formula": "Mg2CrTaN4", "space_group": "P2/m", "property": "relaxed structure and formation energy", "method": {"name": "r²SCAN", "program": "dft", "known_error": "On compounds other than oxides and halides in our tests, it missed measured formation enthalpies by 0.06 eV per atom and volumes by 1.6% on average. Its competing phases and elements may have used any of our builds. Put on one zero, their energies agreed within 0.13 meV per atom in nine of ten, but about one magnetic run in fifty ended in another state."}, "notes": ["A learned potential took the relaxation's first steps, and DFT finished it. No distortion of lower symmetry was looked for, except any that an order of spins or orbitals brings, so the crystal may be unstable against one.", "The values with spin–orbit coupling rest on a further run, with no atom moved and the spins started along c. All the others leave it out.", "The hull is built from a list of measured and predicted phases of these elements, in the same method. Most of those were relaxed by a learned potential and then loosely by DFT, which in a few left the potential's cell as it was.", "In our tests the cohesive energies of 22 transition metals missed by 0.4 eV per atom on average, and a compound carries its elements' errors in proportion.", "A label such as Mg1 counts that element's sites, in the structure's order.", "Our list of phases has no other structure of this formula, so none was compared.", "Its gap is called direct or indirect in the zone of the magnetic cell, which is twice as large as the crystal's primitive cell and folds its bands.", "r²SCAN can choose the wrong magnetic order, or give one to a crystal that really has none."], "caution": "Some of these results are doubtful; see the notes after them.", "values": {"formation_energy_eV_per_atom": -1.207, "energy_above_hull_meV_per_atom": 0, "cohesive_energy_eV_per_atom": 5.46, "band_gap_eV": 0.7, "gap_is_direct": false, "least_direct_gap_eV": 1.04, "density_g_per_cm3": 7.03, "volume_Å3_per_atom": 9.97, "magnetic_order": "antiferromagnetic", "kind_of_order_is_decided_in_this_method": true, "net_moment_μB_per_formula_unit": 0.0, "formation_energy_with_spin_orbit_eV_per_atom": -1.206, "band_gap_with_spin_orbit_eV": 0.71, "dimensions_of_bonding": 3, "is_polar": false, "nearest_neighbours_Å": {"Ta–N": 2.08, "Cr–N": 2.1, "Mg–N": 2.18}, "neighbours": {"Mg1": "6 N (2 at 2.19 and 4 at 2.22 Å) [MgN₆ octahedron, angles 87 to 93°]", "Mg2": "6 N (2 at 2.18 and 4 at 2.21 Å) [MgN₆ octahedron, angles 86 to 94°]", "Cr": "6 N (2 at 2.10 and 4 at 2.12 Å), 4 Ta at 3.01 Å, 2 Cr at 3.05 Å and 6 Mg (2 at 3.06 and 4 at 3.07 Å) [CrN₆ octahedron]", "Ta": "6 N (2 at 2.08 and 4 at 2.11 Å), 4 Cr at 3.01 Å, 2 Ta at 3.05 Å and 6 Mg (2 at 3.06 and 4 at 3.07 Å) [TaN₆ octahedron]", "N1": "1 Ta at 2.08 Å, 2 Cr at 2.12 Å and 3 Mg (1 at 2.19 and 2 at 2.21 Å)", "N2": "1 Cr at 2.10 Å, 2 Ta at 2.11 Å and 3 Mg (1 at 2.18 and 2 at 2.22 Å)"}, "shortest_distances_of_other_pairs_Å": {"Mg–Mg": 3.01}, "lowest_mixture_of_other_formulas": [{"formula": "Mg2TaN3", "space_group": "C2/m", "share_of_atoms": 0.75, "formation_energy_eV_per_atom": -1.323, "structure_is_by_analogy": true}, {"formula": "CrN", "space_group": "Fm-3m", "share_of_atoms": 0.25, "formation_energy_eV_per_atom": -0.862, "structure_is_from": "the Materials Project"}], "energy_above_that_mixture_meV_per_atom": 0}, "structure": {"cell": {"a": 5.195, "b": 3.048, "c": 5.323, "beta": 108.79}, "sites": [["Mg", "1a", 0, 0, 0], ["Mg", "1e", 0.5, 0.5, 0], ["Cr", "1f", 0, 0.5, 0.5], ["Ta", "1g", 0.5, 0, 0.5], ["N", "2m", 0.2465, 0, 0.7339], ["N", "2n", 0.2581, 0.5, 0.2669]], "relaxed_in": "r²SCAN", "before_relaxation": {"source": "a calculated one from the Alexandria database", "space_group": "P2/m", "cell": {"a": 5.21, "b": 3.076, "c": 5.357, "beta": 108.91}, "sites": [["Mg", "1a", 0, 0, 0], ["Mg", "1e", 0.5, 0.5, 0], ["Cr", "1f", 0, 0.5, 0.5], ["Ta", "1g", 0.5, 0, 0.5], ["N", "2m", 0.2436, 0, 0.7326], ["N", "2n", 0.2569, 0.5, 0.266]]}}, "notes_on_the_results": {"notes": ["Through its 6 N, Mg1 shares edges with 6 Mg, 4 Cr and 2 Ta, and corners with 6 Ta. Through its 6 N, Mg2 shares edges with 6 Mg, 2 Cr and 4 Ta, and corners with 6 Cr. Through its 6 N, Cr shares edges with 6 Mg, 2 Cr and 4 Ta, and corners with 6 Mg. Through its 6 N, Ta shares edges with 6 Mg, 4 Cr and 2 Ta, and corners with 6 Mg.", "The formation energy is relative to hcp Mg, antiferromagnetic bcc Cr, bcc Ta and N₂ molecules.", "Without a U, the gap in r²SCAN of a compound with moments on an open d shell can be several times too narrow."]}, "run_times": {"relaxation_and_ground_state": ["The learned potential PET-OMat, first guess at the structure, which DFT may not use (8 atoms): 8 s on 4 vCPUs (AMD EPYC).", "r²SCAN single point, 7 runs (8 atoms): from 6 s (120 k-points, spin-polarised) to 15 s (384 k-points, spin-polarised, light settings) on 4 vCPUs (AMD EPYC), summing to 75 s.", "r²SCAN single point, 12 runs (spin-polarised): from 5 s (16 atoms, 192 k-points, light settings) to 23 s (32 atoms, 108 k-points, light settings) on 16 vCPUs (AMD EPYC), summing to 2.3 min.", "r²SCAN relaxation, 4 runs (spin-polarised): from 14 s (8 atoms, 480 k-points, 6 steps) to 19 s (32 atoms, 60 k-points, 5 steps) on 16 vCPUs (AMD EPYC), summing to 62 s.", "r²SCAN single point with band energies, 3 runs (16 atoms, 216 k-points, spin-polarised): from 14 s (bands at 19 k-points) to 24 s (bands at 256 k-points) on 16 vCPUs (AMD EPYC), summing to 55 s.", "r²SCAN single point with band energies (16 atoms, 72 k-points, bands at 12 k-points, spin-polarised): 14 s on 4 vCPUs (AMD EPYC).", "r²SCAN+SOC single point with band energies (16 atoms, 72 k-points, bands at 12 k-points): 18 s on 16 vCPUs (AMD EPYC).", "Together these used 80 vCPU-minutes."]}}